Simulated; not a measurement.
{"formula": "Ag2ZnGeS4", "space_group": "I-4", "property": "point defect", "of": {"defect": "Al on Zn's site"}, "method": {"name": "HSE06 supercell at one k-point, with the atoms held where r²SCAN left them after a search in PBEsol, and corrected for its size", "program": "VASP 6.6.1, with our DFT code for the band gap and the permittivities, and pydefect 0.10.1 for the correction", "known_error": "Twenty donors' levels were 0.13 eV from measured ones on average, but the eight deeper than 0.1 eV were 0.3 off and the worst 1.2."}, "notes": ["Charges from +1 to −1 were calculated, in a supercell of 48 atoms whose images lie 10.5 Å apart. There, at one mean-value k-point, away from Γ, VASP relaxed eleven defect structures with PBEsol, and then, with r²SCAN, the best at each charge that the defect held. A relaxation stops, often at its first step in the second functional, once it is predicted to gain under 4 meV more in the first or 8 meV in the second, and that gain is counted. One that runs out of steps may have up to 50 meV left. The size correction (after Kumagai and Oba) uses a static permittivity of 9.1 to 9.2 by axis.", "Only the nearest neighbours are listed, so longer bonds may be left out.", "A shallow level's depth isn't the hybrid's own, since the model takes its mass and permittivity from the study in r²SCAN.", "The remaining notes are on the crystal's structure and ground state.", "r²SCAN puts Cu's and Ag's filled d levels too high, so such a compound's gap is typically 0.6 to 1.1 eV too narrow, and can close."], "structure": {"cell": {"a": 5.743, "c": 10.414}, "sites": [["Ag", "2a", 0, 0, 0], ["Ag", "2c", 0, 0.5, 0.25], ["Zn", "2b", 0, 0, 0.5], ["Ge", "2d", 0, 0.5, 0.75], ["S", "8g", 0.2101, 0.2598, 0.6275]], "relaxed_in": "r²SCAN", "starting_structure": "a calculated one from the Materials Project"}, "values": {"host_band_gap_eV": 2.16, "stable_charges": [1, 0], "further_charges_may_be_stable": true, "transition_levels": [{"charges": "+1/0", "above_valence_band_eV": 2.13, "below_conduction_band_eV": 0.03, "kind": "shallow donor"}]}, "ground_state": {"method": "r²SCAN", "program": "our DFT code", "energy_above_hull_meV_per_atom": 0, "magnetic_order": "none"}, "notes_on_the_results": {"notes": ["VASP then ran HSE06 on four of the defect's structures and on the perfect cell, with the atoms held. Those are the states that were stable in r²SCAN or might become so, and the hybrid hasn't tested any other charge. The valence-band top is the perfect cell's highest level, moved by r²SCAN's step from its k-point to the true top, and the gap of 2.2 eV is HSE06's by our DFT code.", "As the Fermi level rises through the gap, the defect's charge goes from +1 to 0. (+1/0) is shallow: no deeper state of its electron was found, and a hydrogen-like model with a calculated band mass of 0.2 free-electron masses binds it by roughly 0.032 eV. No negative state was found to be stable in the gap (but no starting structure put a second electron into the first one's distortion).", "Counting from the valence-band top, the study from r²SCAN's energies, in the same gap, has (+1/0) at 1.96 eV. That study's energy at a charge of 0 isn't plain r²SCAN's, whose self-interaction tends to spread a carrier. The trapped electron's energy is taken from its orbital, as calculated in the same structure without that carrier. Not all of that study's levels are settled.", "At a charge of +1, it has 4 S at 2.27 Å, where Zn had 4 S at 2.33 Å."]}, "run_times": {"this_property": ["Our DFT code, r²SCAN single point (8 atoms, 4×4×4 k-mesh): 9 s on 4 vCPUs (Intel Xeon Platinum 8375C).", "Our DFT code, HSE06 single point with band energies (8 atoms, 5×5×5 k-mesh, bands at 2 k-points): 73 s on 16 vCPUs (AMD EPYC).", "Our DFT code, r²SCAN single point with band energies (8 atoms, 5×5×5 k-mesh, bands at 4 k-points): 8 s on 4 vCPUs (AMD EPYC).", "Our DFT code, r²SCAN DFPT Γ-point phonons, permittivity and Born charges with their ground state (8 atoms, 128 k-points, further k-points of its own for the field's response): 2.9 min on 4 vCPUs (Intel Xeon Platinum 8375C).", "pydefect, finite-size charge corrections, 21 runs: 2 to 3 s each on 4 vCPUs, summing to 49 s.", "Its runs, timed or not, include those on the perfect crystal, and the semilocal search for the defect's structures."]}}